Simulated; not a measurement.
{"formula": "Sr2InSnSe5", "space_group": "Cmc2_1", "property": "Mössbauer parameters", "of": {"nucleus": "119Sn"}, "method": {"name": "r²SCAN+rVV10", "program": "dft", "known_error": "In our tests its isomer shifts missed 27 measured ones by 0.12 mm/s on average, and its splittings were typically a quarter off, and too large for tin(II)."}, "notes": ["The parameters are for atoms at rest. Velocities are for the γ ray of 23.87 keV. The splitting has the sign of eQVzz, for the excited level's tabulated quadrupole moment Q of −132 mb (Stone, IAEA, INDC(NDS)-0833, 2021).", "The isomer shift is against CaSnO₃ or SnO₂, from the density at the nucleus by a straight line that is fitted to the measured shifts of 27 sites. How well it ranks similar crystals hasn't been tested.", "Spin–orbit coupling is left out, which can move the gradients at and beside In and Sn. In our tests it moved some heavy elements' by next to nothing, and Bi's in Bi₂Se₃ by over half."], "structure": {"cell": {"a": 4.165, "b": 18.614, "c": 12.763}, "sites": [["Sr", "4a", 0, 0.1097, 0], ["Sr", "4a", 0, 0.127, 0.3695], ["In", "4a", 0, 0.4392, 0.2322], ["Sn", "4a", 0, 0.2218, 0.6542], ["Se", "4a", 0, 0.0478, 0.6141], ["Se", "4a", 0, 0.2782, 0.0052], ["Se", "4a", 0, 0.3066, 0.3115], ["Se", "4a", 0, 0.3629, 0.6805], ["Se", "4a", 0, 0.4975, 0.9077]], "relaxed_in": "r²SCAN+rVV10", "starting_structure": "a calculated one from the Alexandria database"}, "values": {"sites": {"Sn": {"isomer_shift_mm_per_s": 2.79, "quadrupole_splitting_mm_per_s": 0.44, "Vzz_1e21_V_per_m2": -5.19, "asymmetry": 0.33, "Vzz_axis": "towards a neighbouring Se"}}}, "ground_state": {"method": "r²SCAN+rVV10", "program": "dft", "energy_above_hull_meV_per_atom": 39, "magnetic_order": "none"}, "notes_on_the_results": {"notes": ["By Löwdin's projections, Sn's valence shell holds 1.60 s and 1.86 p electrons, of which the p orbital along the axis of Vzz holds 0.63 electrons, and the two across it 0.61 each on average. These counts move charge from anions to cations, so they compare only between sites with like neighbours, and to about 0.03 electron. In our tests an imbalance of under 0.2 electron followed the gradient poorly. In a few test crystals an s electron was worth about +3.6 mm/s of shift, and a p electron −0.4."]}, "run_times": {"this_property": ["r²SCAN+rVV10 single point with electric field gradients, 2 runs (18 atoms): 48 s (180 k-points) and 72 s (432 k-points) on 16 vCPUs (AMD EPYC).", "r²SCAN+rVV10 single point (18 atoms, 180 k-points): 73 s on 16 vCPUs (AMD EPYC).", "Together these used 51 vCPU-minutes."]}}